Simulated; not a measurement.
{"series": "Selective deposition: each precursor, with no inhibitor, on two surfaces. The first is bare Mo(110), and the second is 4H-SiC(0001), with one H on each top Si atom", "what_changes": "the precursor", "about": "These values are gathered from the members' own records, and the series may have further members that aren't given here. A pair of members is compared in the methods that have both. The methods disagree on it if two put it in opposite orders, each by more than any stated margin, and it's otherwise too close to tell if one is within that margin. Signs are counted likewise. A percentage is null where the mean size is within the margin. Agreement between methods doesn't show that they're right.", "quantities": [{"quantity": "log₁₀ of the precursor's uptake on the first surface over that on the second, at 250 °C", "methods_and_checks": ["Plane-wave PAW DFT, on periodic slabs. Learned potentials quenched any glass and proposed the poses and paths, and r²SCAN+rVV10 refined the lowest, so it gives the structures, bond lengths and charges. The other functionals' energies are single points on those structures, with hybrids only where the slab has a gap. A lower pose or path may exist, and only a few sorts of first reaction were searched. Rates are by transition-state theory, with the precursor at 10 Pa, and some vibrations only estimated. They can't exceed the collisions, so methods that reach that limit agree whatever their barriers. The precursor's uptake is how often an empty site gains it for at least a second. Where the bound molecule stays that long, every collision is assumed to count, less any that a calculated saddle before that state turns back. Otherwise it's the collisions times the chance of its likeliest reaction that leaves its central atom there. It has a range where a product can fall back or carry that atom off, or where the whole molecule, if it ignored its neighbours, would fill most sites but leaves within a second, as the further step that uses that state up takes a second or no time. Where r²SCAN+rVV10 has a by-product leave within that second, its calculated exit is the further step, and gives no range. A method that gives a member such a range has no value for it, so the tallies leave it out, and can overstate the agreement. An H that splits off on a metal is assumed not to return. rev-vdW-DF2 and optB88-vdW are close kin, so their agreement shows little. A star marks what is bound to the surface, and ·H a molecule or ligand that has taken up a hydrogen. This method's transition states missed our check against measurements: r²SCAN+rVV10 put 18 of 19, mostly of small molecules on silicon and metals, lower against the gas than experiments do, and was off by 0.38 eV on average (76% of their mean size, or 3.7 decades in a rate at 250 °C), and rev-vdW-DF2 by 0.30 eV (59%). A second check judged r²SCAN+rVV10's mean errors by pass marks that we fixed beforehand. Its measurements are mostly of small molecules, and its desorptions mostly of weakly bound ones, near 200 K. The 55 free-energy barriers to desorption from metals were 22% off, mostly too high, which passes, but is no better than guessing one value for all (rev-vdW-DF2 was 30% off, mostly too low, and misses). Without Au and Ag r²SCAN+rVV10's error is 32%, which would miss. The 31 on bare oxides and graphite were 18% off, which passes (rev-vdW-DF2 was 29% off, and misses). The 20 prefactors of desorption were 1.5 decades off, mostly too high, which only just passes, but is no better than guessing one value for all. The 16 free-energy barriers to a first reaction on metals were 26% off, mostly too low, which misses (rev-vdW-DF2 was 26% off, mostly too low, and misses). The 14 free-energy barriers to a layer's decomposition on metals were 51% off, mostly too high, which misses, and is no better than guessing one value for all (rev-vdW-DF2 was 50% off, and misses). The worst was four times too high, in a perfect layer that left its fragments no free site, and 3 more layers gave no value. The 10 chances that a precursor reacts at a collision were 4.2 decades off, too high in 8, which misses, and is no better than guessing one value for all (rev-vdW-DF2 was 4.0 decades off, too high in 8, and misses). About half of those references are our estimates from the dose that saturates a face, whereas the calculation is for its best site. The 12 chances that H₂ or CH₄ reacts at a collision with a metal were 1.6 decades off, too high in 12, which passes (rev-vdW-DF2 was 1.0 decades off, too high in 10, and passes). The 43 full layers' densities were 27% off, which misses. On metals the outcome was right for 42 of 43 molecules that react on heating, and 18 of 27 that leave whole, which misses. Another 5 of its slowest cases hadn't ended. No rate was checked for a precursor of Mo, Ru or Hf, on a native oxide, or for any precursor on a layer. Such calculations failed our test of whether they predict a measured selectivity. A kinetic rule, which we fixed beforehand, turned their energies into a call of growth on one surface, on the other, or with no selectivity. It was right for 22 of 50 published cases (44%), where always saying “no selectivity” is right for 25. Of the 25 selective cases it got 6 and had 3 backwards, and it called 9 of the other 25 selective. Where all the functionals agreed it was right for 19 of 38. On 24 further cases it got 11, as does that same guess. This tests the slabs, the energies and that rule together, and says nothing of any one energy's accuracy. The simpler comparisons of rates that are given here weren't tested themselves, and neither they nor the methods' agreement should be read as a forecast of whether or where a film grows. Each surface is one small, ideal patch, which is taken to stay as it is. A rate is that of the most reactive site that was found, however scarce, so a face with few such sites can seem as reactive as one with many. Steps, grain boundaries, dirt, later reactions, the precursor's decomposition in the gas and the growth of nuclei are left out, so a ratio of first steps' rates isn't a film's selectivity."], "members": [{"member": "Mo(CO)₆ [hexacarbonylmolybdenum]", "note": "By r²SCAN+rVV10, on Mo(110) the precursor binds by 5.4 eV and stays, and is assumed to be taken up at every collision, which is an upper limit, as any barrier on its way in is left out. On Mo(110) its bound state already has a bond far longer than in the gas, and so is partly reacted. On H-terminated SiC the precursor is taken up by reacting (Mo(CO)₆ → Mo(CO)₅* + CO), at under 10^-10 s⁻¹. On H-terminated SiC that reaction may have an easier way than the one that is given, so the rate may be too low. Its calculated uptake is at least tenfold faster on Mo(110) by all 3 methods. Its binding on Mo(110) has these doubts. The bound molecule has a bond far longer than in the gas (Mo–C, by 22%), so it's only loosely called whole. Its reaction on H-terminated SiC has these doubts. Its saddle is very loose, or another motion's.", "r²SCAN+rVV10": 16.0, "rev-vdW-DF2": 16.1, "optB88-vdW": 14.0}, {"member": "MoCl₅ [molybdenum pentachloride]", "note": "By r²SCAN+rVV10, on Mo(110) the precursor binds by 6.8 eV and stays, and is assumed to be taken up at every collision, which is an upper limit, as any barrier on its way in is left out. On H-terminated SiC the precursor is taken up by reacting (Si–H* + MoCl₅ → Si–MoCl₄* + HCl), at under 10^-10 s⁻¹. On H-terminated SiC the top is no saddle, so the rate is rough. Its calculated uptake is at least tenfold faster on Mo(110) by all 3 methods. Its binding on Mo(110) has these doubts. The search for poses also met a reacted state (MoCl₅ → MoCl₃* + Cl* + Cl*) at about -7.7 eV in r²SCAN+rVV10, below the bound molecule and every product on the surface that is given. No path to it is given, so the molecule may be held more firmly than these values and rates suggest. Its reaction on H-terminated SiC has these doubts. Its top is no saddle, but a structure on the way that stands in for one, so it's rough."}, {"member": "MoF₆ [molybdenum hexafluoride]", "note": "By r²SCAN+rVV10, on Mo(110) the precursor binds by 3.4 eV and stays, and is assumed to be taken up at every collision, which is an upper limit, as any barrier on its way in is left out. On H-terminated SiC the precursor is taken up by reacting (Si–H* + MoF₆ → Si–MoF₅* + HF), at under 10^-10 s⁻¹. Its calculated uptake is at least tenfold faster on Mo(110) by all 3 methods. Its binding on H-terminated SiC has these doubts. In r²SCAN+rVV10 the bound molecule closes the slab's gap, so part of an electron has probably moved between them, and the binding may depend more than usual on the cell and the functional. Its reaction on H-terminated SiC has these doubts. "}, {"member": "MoOCl₄ [tetrachlorooxomolybdenum]", "note": "By r²SCAN+rVV10, on Mo(110) the precursor is taken up by reacting (MoOCl₄ → MoOCl₃* + Cl*), at about 10^4 s⁻¹. On Mo(110) DFT didn't search for a barrier on the way to that path's start, so the rate may be too high. On H-terminated SiC the precursor is taken up by reacting (Si–H* + MoOCl₄ → Si–(MoOCl₄·H)*), at under 10^-10 s⁻¹. Its calculated uptake is at least tenfold faster on Mo(110) by all 3 methods. Its binding on Mo(110) has these doubts. No bound state of the whole molecule was found. The search for poses also met a reacted state (MoOCl₄ → MoOCl* + Cl* + Cl* + Cl*) at about -8.4 eV in r²SCAN+rVV10, below the bound molecule and every product on the surface that is given. No path to it is given, so the molecule may be held more firmly than these values and rates suggest. Its reaction on Mo(110) has these doubts. Its binding on H-terminated SiC has these doubts. In r²SCAN+rVV10 the bound molecule closes the slab's gap, so part of an electron has probably moved between them, and the binding may depend more than usual on the cell and the functional.", "r²SCAN+rVV10": 17.2, "rev-vdW-DF2": 16.7, "optB88-vdW": 15.7}, {"member": "MoO₂Cl₂ [dichlorodioxomolybdenum]", "note": "By r²SCAN+rVV10, on Mo(110) the precursor binds by 5.1 eV and stays, and is assumed to be taken up at every collision, which is an upper limit, as any barrier on its way in is left out. On Mo(110) its bound state already has a bond far longer than in the gas, and so is partly reacted. On H-terminated SiC the precursor is taken up by reacting (Si–H* + MoO₂Cl₂ → Si–(MoO₂Cl₂·H)*), at about 10^-9 s⁻¹. Its calculated uptake is at least tenfold faster on Mo(110) by all 3 methods. Its binding on Mo(110) has these doubts. The bound molecule has a bond far longer than in the gas (Mo–Cl, by 27%), so it's only loosely called whole. The single point of the bound molecule has a force of 0.18 eV/Å, where the run that made its structure had 0.02. That run had no spin, and the single point has moments.", "r²SCAN+rVV10": 13.3, "rev-vdW-DF2": 13.7, "optB88-vdW": 12.9}]}, {"quantity": "the precursor's binding energy on the first clean surface less that on the second, in eV, which is negative where the first binds it more strongly"}]}